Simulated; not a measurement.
{"formula": "TiTa2Ru3", "space_group": "P4/mmm", "property": "magnetic moments under pressure", "method": {"name": "r²SCAN, from cells of slightly less and more volume with the shape and atoms relaxed, at 0 K", "program": "dft", "known_error": "In our tests of r²SCAN on three strongly magnetic metals, the net moment's fall with pressure was within 12% of the measured one in two of them, but three times too small in YFe₂, and in 29 crystals whose d ln m/d ln V was 1 or more, another meta-GGA found no magnetic order in half, and typically differed by a factor of two in the rest."}, "notes": ["The values leave out spin–orbit coupling."], "caution": "The crystal's structure or ground state is in some doubt; see the notes after the results.", "structure": {"cell": {"a": 3.068, "c": 9.721}, "sites": [["Ti", "1a", 0, 0, 0], ["Ta", "2g", 0, 0, 0.3277], ["Ru", "1d", 0.5, 0.5, 0.5], ["Ru", "2h", 0.5, 0.5, 0.1576]], "relaxed_in": "r²SCAN", "starting_structure": "a calculated one from the Alexandria database"}, "values": {"log_moment_slope_with_log_volume": 18.7, "hydrostatic_bulk_modulus_GPa": 250}, "ground_state": {"method": "r²SCAN", "program": "dft", "energy_above_hull_meV_per_atom": 53, "magnetic_order": "antiferromagnetic", "kind_of_order_is_decided_in_this_method": false}, "notes_on_the_results": {"notes": ["With 2% less and more volume (steps of 0.02 in ln V), and the shape and atoms relaxed, in the same magnetic order, the pressure changes by +5.21 and −4.79 GPa, which is a bulk modulus of 250 GPa. Each 1% of volume changes a by 0.29% and c by 0.42%.", "The integral of the spin density's size, which is 0.07 μB per atom, changes by −44.66% when squeezed and by +30.33% when stretched, so d ln m/d ln V is 18.75.", "The remaining notes are on the crystal's structure and ground state.", "The magnetic order is undecided, since the lowest states are too close to rank with confidence. DFT often gives a metal weak moments that the real one lacks, so this one's may not be real."]}, "run_times": {"this_property": ["r²SCAN relaxation in a fixed cell, 8 runs (12 atoms, 512 k-points, spin-polarised): from 31 s (2 steps) to 97 s (4 steps) on 16 vCPUs, summing to 9.2 min."]}}